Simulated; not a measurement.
{"material": "GaN with Yb on 25% of the cation sites, stress-free", "series": ["GaN with 12 X on cation sites, in a cell of 48 formula units, stress-free: the element X changes", "GaN with n Yb on cation sites, in a cell of 48 formula units, stress-free: the number n changes"], "method": "Plane-wave PAW DFT in our DFT code, with static nuclei, in a neutral periodic cell of 48 formula units, Ga36Yb12N48. Structures were searched with the learned potential PET-MAD, which also proposed the steps, and relaxed on r²SCAN+rVV10's forces at the k-point (¼, ¼, ¼). Values in r²SCAN, PBEsol and LDA are each relaxed again in that functional, on its own lattice, and HSE06's are single points on the r²SCAN+rVV10 structures. Energies, gaps and charges are taken on four k-points that include Γ, after a search for lower electronic states, which also tries spin in the main method, and in the others if the gap is narrow. A gap is between the last filled and the first empty level there, a defect's included. The smooth cutoff is centred at 570 eV, or 510 eV in HSE06. The cell's size and c/a are free, and it keeps its hexagonal or cubic shape. The cations are in one fixed quasi-random arrangement. The 4f shell of Yb is held in the core. Coordinations are Hoppe's effective ones, with their weighted bond lengths. The layered structure is the wurtzite's own cell, relaxed with each column's mean buckling held at zero, so it needn't be a minimum. Rock salt and zinc blende have a quasi-random arrangement of their own. Two cells' levels are lined up by the mean electrostatic potential at their N atoms. There is no vibrational, surface or interface energy.", "known_errors": ["The checks against measurements give mean differences, for r²SCAN+rVV10 unless another method is named. Our marks were set beforehand. A value's is in brackets, and changes between compositions or stresses have to be within 50% of their size, with 80% going the right way.", "The lattice constant a, against AlScN and GaScN films: 0.8% off on 13 values (mark 1%); the changes are 31% off; 9 of 9 go the right way. This met our marks.", "The ratio c/a, against AlScN, AlBN, GaScN and ZnMgO films: 0.9% off on 20 values (mark 1.5%); the changes are 33% off; 12 of 12 go the right way. This met our marks.", "The HSE06 gap, against AlScN, AlBN, AlYN and ZnMgO films: 12% off on 13 values (mark 10%); the changes are 39% off; 7 of 8 go the right way. This missed our marks.", "The dopant's share past which rock salt is lower than wurtzite, against where it first appears in films: 33% off on 4 values (mark 25%). This missed our marks. It's 49% against 35 to 40% in AlScN, 37% against 58% in ZnMgO, and 19% against 30% in AlCrN.", "Other dopants weren't checked, nor the effects of vacancies or strain.", "VASP's r²SCAN+rVV10 differs by 1% on 7 energies (of 339 meV per formula unit on average).", "In undoped crystals, on 33 energies (of 350 meV per formula unit on average), the differences from the RPA are 3% for r²SCAN+rVV10, 5% for r²SCAN, 9% for PBEsol, 6% for LDA and 4% for HSE06.", "A doped cell's stress-free phases are searched twice, the second time harder. So a lower form may remain.", "Another quasi-random arrangement of the dopants changed 36 energies between phases by 5% on average, and 27 meV per formula unit at most."], "energy_over_the_wurtzite_phase_meV_per_formula_unit": {"layered hexagonal (held flat)": {"r²SCAN+rVV10": 299.7, "r²SCAN": 308.3, "PBEsol": 277.4, "LDA": 285.2, "HSE06": 307.7, "methods_agree_on_the_sign": "yes"}, "rock salt": {"r²SCAN+rVV10": 517.4, "r²SCAN": 567.8, "PBEsol": 488.2, "LDA": 493.0, "HSE06": 583.0, "methods_agree_on_the_sign": "yes"}, "zinc blende": {"r²SCAN+rVV10": 69.3, "r²SCAN": 68.7, "PBEsol": 62.9, "LDA": 63.6, "HSE06": 75.1, "methods_agree_on_the_sign": "yes"}}, "lowest_of_these": {"r²SCAN+rVV10": "wurtzite", "r²SCAN": "wurtzite", "PBEsol": "wurtzite", "LDA": "wurtzite", "HSE06": "wurtzite"}, "changes": {"from": "GaN, stress-free", "the layered hexagonal (held flat) phase's energy over the wurtzite phase's, in meV per formula unit": {"r²SCAN+rVV10": -190.5, "r²SCAN": -187.1, "PBEsol": -190.7, "LDA": -201.8, "HSE06": -182.0, "methods_agree_on_the_sign": "yes"}, "the rock salt phase's energy over the wurtzite phase's, in meV per formula unit": {"r²SCAN+rVV10": -373.9, "r²SCAN": -379.3, "PBEsol": -372.3, "LDA": -387.6, "HSE06": -372.1, "methods_agree_on_the_sign": "yes"}, "the zinc blende phase's energy over the wurtzite phase's, in meV per formula unit": {"r²SCAN+rVV10": 55.6, "r²SCAN": 54.7, "PBEsol": 51.3, "LDA": 52.8, "HSE06": 56.2, "methods_agree_on_the_sign": "yes"}, "the wurtzite phase's gap, in eV": {"r²SCAN+rVV10": 0.01, "r²SCAN": 0.02, "PBEsol": 0.04, "LDA": 0.02, "HSE06": -0.08, "methods_agree_on_the_sign": "no"}, "the wurtzite phase's last filled and first empty levels, in eV": {"HSE06": [-0.49, -0.57]}}, "phases": {"wurtzite": {"search": "PET-MAD relaxed 51 starts, of which 51 kept this phase, and r²SCAN+rVV10 refined 2.", "r²SCAN+rVV10": {"a_A": 3.321, "c_A": 5.246, "c_over_a": 1.58, "mean_u": 0.3854, "least_and_most_buckling_of_a_column_A": [0.35, 0.7], "volume_per_cation_site_A3": 25.05, "by_element": {"Ga": {"coordination": 4.0, "bond_A": 1.962, "bader_charge_e": 1.64}, "Yb": {"coordination": 4.0, "bond_A": 2.184, "bader_charge_e": 1.94}, "N": {"coordination": 3.7, "bond_A": 1.994, "bader_charge_e": -1.71}}}, "r²SCAN": {"a_A": 3.328, "c_A": 5.261}, "PBEsol": {"a_A": 3.324, "c_A": 5.252}, "LDA": {"a_A": 3.292, "c_A": 5.203}, "gap_eV": {"r²SCAN+rVV10": 2.38, "r²SCAN": 2.38, "PBEsol": 1.93, "LDA": 2.15, "HSE06": 3.18}}, "layered hexagonal (held flat)": {"r²SCAN+rVV10": {"a_A": 3.463, "c_A": 4.7, "c_over_a": 1.357, "mean_u": 0.5, "least_and_most_buckling_of_a_column_A": [0.0, 0.0], "volume_per_cation_site_A3": 24.4, "by_element": {"Ga": {"coordination": 3.7, "bond_A": 1.979, "bader_charge_e": 1.66}, "Yb": {"coordination": 4.7, "bond_A": 2.217, "bader_charge_e": 1.94}, "N": {"coordination": 3.7, "bond_A": 2.023, "bader_charge_e": -1.73}}}, "r²SCAN": {"a_A": 3.465, "c_A": 4.737}, "PBEsol": {"a_A": 3.469, "c_A": 4.692}, "LDA": {"a_A": 3.438, "c_A": 4.643}, "gap_eV": {"r²SCAN+rVV10": 1.55, "r²SCAN": 1.53, "PBEsol": 1.12, "LDA": 1.34, "HSE06": 2.29}, "last_filled_and_first_empty_levels'_shifts_from_the_wurtzite_phase_eV": {"HSE06": [0.79, -0.1]}}, "rock salt": {"search": "PET-MAD relaxed 51 starts, of which 51 kept this phase, and r²SCAN+rVV10 refined 2.", "r²SCAN+rVV10": {"a_A": 4.406, "volume_per_cation_site_A3": 21.38, "by_element": {"Ga": {"coordination": 5.1, "bond_A": 2.098, "bader_charge_e": 1.67}, "Yb": {"coordination": 5.8, "bond_A": 2.299, "bader_charge_e": 1.98}, "N": {"coordination": 5.1, "bond_A": 2.136, "bader_charge_e": -1.74}}}, "r²SCAN": {"a_A": 4.427}, "PBEsol": {"a_A": 4.409}, "LDA": {"a_A": 4.366}, "gap_eV": {"r²SCAN+rVV10": 1.96, "r²SCAN": 1.92, "PBEsol": 1.47, "LDA": 1.59, "HSE06": 2.67}, "last_filled_and_first_empty_levels'_shifts_from_the_wurtzite_phase_eV": {"HSE06": [0.55, 0.04]}}, "zinc blende": {"search": "PET-MAD relaxed 51 starts, of which 51 kept this phase, and r²SCAN+rVV10 refined 2.", "r²SCAN+rVV10": {"a_A": 4.65, "volume_per_cation_site_A3": 25.14, "by_element": {"Ga": {"coordination": 4.0, "bond_A": 1.965, "bader_charge_e": 1.62}, "Yb": {"coordination": 4.0, "bond_A": 2.173, "bader_charge_e": 1.91}, "N": {"coordination": 3.8, "bond_A": 1.996, "bader_charge_e": -1.69}}}, "r²SCAN": {"a_A": 4.661}, "PBEsol": {"a_A": 4.655}, "LDA": {"a_A": 4.61}, "gap_eV": {"r²SCAN+rVV10": 2.29, "r²SCAN": 2.29, "PBEsol": 1.83, "LDA": 2.03, "HSE06": 3.12}, "last_filled_and_first_empty_levels'_shifts_from_the_wurtzite_phase_eV": {"HSE06": [-0.11, -0.17]}}}, "r²SCAN+rVV10_structure_of_the_wurtzite_phase": {"cell_A": [[9.962, 0.0, 0.0], [0.0, 11.503, 0.0], [0.0, 0.0, 10.491]], "fractional_positions": {"Ga": "0.9997 0.0057 0.9980; 0.1609 0.2520 0.0017; 0.9980 0.1628 0.2508; 0.1607 0.4119 0.2461; 0.9912 0.0017 0.5026; 0.1484 0.2546 0.5009; 0.9926 0.1699 0.7513; 0.1563 0.4161 0.7529; 0.9990 0.4981 0.9968; 0.0027 0.6721 0.2544; 0.1521 0.9201 0.2597; 0.9924 0.4978 0.5043; 0.1525 0.7533 0.5067; 0.9875 0.6632 0.7454; 0.1571 0.9204 0.7462; 0.3282 0.1765 0.2662; 0.5059 0.4077 0.2602; 0.5123 0.2475 0.5003; 0.3326 0.4962 0.0081; 0.5014 0.7483 0.9951; 0.5109 0.9223 0.2590; 0.5135 0.7504 0.5066; 0.5053 0.9123 0.7448; 0.8365 0.2473 0.9983; 0.6716 0.1596 0.2605; 0.6769 0.9962 0.5051; 0.8340 0.2494 0.5054; 0.6775 0.1631 0.7461; 0.8392 0.4170 0.7538; 0.6660 0.5031 0.9977; 0.8374 0.7471 0.9976; 0.8399 0.9198 0.2536; 0.6800 0.5021 0.5074; 0.8341 0.7505 0.5023; 0.6797 0.6720 0.7530; 0.8427 0.9145 0.7473", "Yb": "0.1468 0.7518 0.9913; 0.3306 0.9997 0.0153; 0.5053 0.2568 0.0080; 0.3331 0.9945 0.4774; 0.3247 0.1629 0.7359; 0.5082 0.4178 0.7381; 0.3313 0.6734 0.2440; 0.3250 0.4932 0.4824; 0.3316 0.6701 0.7423; 0.6767 0.9924 0.9923; 0.8400 0.4122 0.2441; 0.6701 0.6725 0.2423", "N": "0.9996 0.0040 0.1879; 0.1609 0.2475 0.1915; 0.9938 0.1634 0.4387; 0.1366 0.4089 0.4297; 0.9969 0.0076 0.6884; 0.1410 0.2590 0.6857; 0.9988 0.1694 0.9397; 0.1645 0.4166 0.9432; 0.0179 0.5139 0.1815; 0.1526 0.7647 0.1972; 0.9957 0.6623 0.4427; 0.1396 0.9104 0.4427; 0.9982 0.5005 0.6914; 0.1419 0.7571 0.6957; 0.9763 0.6505 0.9282; 0.1548 0.9308 0.9304; 0.3308 0.0049 0.2338; 0.5027 0.2421 0.2170; 0.3279 0.1893 0.4553; 0.5232 0.4118 0.4500; 0.3324 0.9775 0.6885; 0.5176 0.2362 0.6853; 0.3225 0.1759 0.9444; 0.4991 0.4339 0.9432; 0.3354 0.4804 0.2042; 0.5001 0.7733 0.1788; 0.3319 0.6855 0.4598; 0.5262 0.9076 0.4421; 0.3149 0.4897 0.6866; 0.5229 0.7517 0.6903; 0.3369 0.6600 0.9597; 0.4966 0.9039 0.9284; 0.6719 0.0002 0.2017; 0.8324 0.2313 0.1854; 0.6739 0.1608 0.4468; 0.8331 0.4133 0.4519; 0.6751 0.9969 0.6951; 0.8337 0.2528 0.6918; 0.6812 0.1712 0.9300; 0.8329 0.4136 0.9468; 0.6535 0.4917 0.1831; 0.8522 0.7610 0.1841; 0.6724 0.6635 0.4495; 0.8355 0.9141 0.4414; 0.6913 0.5125 0.6933; 0.8357 0.7543 0.6877; 0.6700 0.6689 0.9458; 0.8573 0.9046 0.9322"}}, "run_times": ["one phase's search with PET-MAD, and its r²SCAN+rVV10 relaxations in our DFT code, 6 runs (96 atoms): 191 to 347 s each on 4 vCPUs (AMD EPYC).", "one route's r²SCAN+rVV10 relaxations and elastic bands in our DFT code, with starts and steps from PET-MAD (96 atoms): 1,103 s on 4 vCPUs (AMD EPYC).", "r²SCAN+rVV10 single points in our DFT code, with a search for lower electronic states and Bader charges (96 atoms): 332 s on 16 vCPUs (AMD EPYC).", "the phases, bands and saddle relaxed again in r²SCAN, in our DFT code, with steps from PET-MAD (96 atoms): 649 s on 8 vCPUs (AMD EPYC).", "r²SCAN single points in our DFT code, with a search for lower electronic states (96 atoms): 908 s on 8 vCPUs (Intel Xeon).", "the phases, bands and saddle relaxed again in PBEsol, in our DFT code, with steps from PET-MAD (96 atoms): 729 s on 8 vCPUs (Intel Xeon).", "PBEsol single points in our DFT code, with a search for lower electronic states (96 atoms): 741 s on 8 vCPUs (Intel Xeon).", "the phases, bands and saddle relaxed again in LDA, in our DFT code, with steps from PET-MAD (96 atoms): 491 s on 8 vCPUs (AMD EPYC).", "LDA single points in our DFT code, with a search for lower electronic states (96 atoms): 493 s on 8 vCPUs (Intel Xeon).", "HSE06 single points in our DFT code, with a search for lower electronic states (96 atoms): 44 s on one H100."]}